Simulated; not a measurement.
{"formula": "CeY2PuP4", "space_group": "P2/m", "property": "magnetic ground state among collinear orders", "method": {"name": "r²SCAN", "program": "dft", "known_error": "On compounds of Ce, Yb and the actinides in our tests, it told rightly whether a magnet has a net moment or is an antiferromagnet in 29 of 41, and gave moments to 30 of 43 that have no magnetic order."}, "notes": ["The moments are spins alone, and a site's is that within a sphere whose radius is about 0.4 of its atom's shortest bond.", "A label such as P2 counts that element's sites, in the structure's order.", "The values with spin–orbit coupling rest on a further run, with no atom moved and the spins started along c. All the others leave it out. A small change in Ce's spin doesn't show that the coupling matters little.", "r²SCAN leaves the 4f electron of trivalent Ce at the Fermi level, which can make an insulator a metal. A partly filled 4f shell has several states in r²SCAN, and a calculation can end in one that is up to 0.1 eV per atom above the lowest.", "A partly filled 5f shell has several states in r²SCAN, and a calculation can end in one that is up to 0.1 eV per atom above the lowest, with another gap and another ranking of the magnetic orders. In our tests, r²SCAN's volumes for metals with moments on plutonium ran from 6% too small to 10% too large.", "The moments on plutonium are the spins alone, without the orbital moment, which opposes the spin and is usually as large or larger. The real moments on plutonium, and their order, may be quite different, and in many such metals they vanish. With five 5f electrons plutonium's real moment is about 1 μB at most, and with six it is zero, so a larger spin here doesn't mean a larger real moment.", "DFT can miss strong correlation in the 5f bands of plutonium, so the real states at the Fermi level may be quite different.", "r²SCAN can give a metal moments that are too large, or that the real one lacks, and can choose the wrong order.", "The moment on Ce is the spin alone, without the orbital moment, which opposes the spin and is usually larger."], "caution": "Some of these results are doubtful; see the notes after them.", "values": {"magnetic_order": "antiferromagnetic", "kind_of_order_is_decided_in_this_method": true, "net_moment_μB_per_formula_unit": 0.0, "site_moments_μB": {"Ce": [0.77, -0.77], "Pu": [4.72, -4.72], "P2": [0.04, -0.04]}, "with_spin_orbit": {"sizes_of_spin_moments_μB": {"Ce": 0.77, "Pu": 4.47}, "net_spin_moment_μB_per_formula_unit": 4.78}, "without_it_on_the_same_k_points": {"sizes_of_spin_moments_μB": {"Ce": 0.78, "Pu": 4.72}, "net_spin_moment_μB_per_formula_unit": 0.0}, "list_of_orders": [{"order": "the ground state's order (spins opposed in all of the Pu–Pu pairs at 4.08 Å, all at 7.03 Å, all at 7.05 Å, none of the Ce–Ce pairs at 4.08 Å and all at 7.03 Å)", "energy_meV_per_magnetic_atom": -10.6}, {"order": "spins opposed in none of the Pu–Pu pairs at 4.08 Å, all at 7.03 Å, all at 7.05 Å, none of the Ce–Ce pairs at 4.08 Å and all at 7.03 Å", "energy_meV_per_magnetic_atom": -10.3}, {"order": "spins opposed in all of the Pu–Pu pairs at 4.08 Å, all at 7.03 Å, all at 7.05 Å, all of the Ce–Ce pairs at 4.08 Å and none at 7.03 Å", "energy_meV_per_magnetic_atom": -9.6}, {"order": "parallel spins", "energy_meV_per_magnetic_atom": 0}, {"order": "Ce opposed to Pu", "energy_meV_per_magnetic_atom": 25}]}, "structure": {"cell": {"a": 7.051, "b": 4.077, "c": 7.058, "beta": 109.52}, "sites": [["Ce", "1a", 0, 0, 0], ["Y", "1e", 0.5, 0.5, 0], ["Y", "1g", 0.5, 0, 0.5], ["Pu", "1f", 0, 0.5, 0.5], ["P", "2m", 0.2541, 0, 0.7498], ["P", "2n", 0.2548, 0.5, 0.2543]], "relaxed_in": "r²SCAN", "starting_structure": "a calculated one from the Alexandria database"}, "ground_state": {"method": "r²SCAN", "program": "dft", "energy_above_hull_meV_per_atom": 6}, "notes_on_the_results": {"notes": ["By their coarse meshes of k-points, the list's energies can be several meV off.", "Pu spins are opposed in all of the Pu–Pu pairs at 4.08 Å. Ce spins are parallel out to 4.08 Å, and opposed in all of the Ce–Ce pairs at 7.05 Å and in 2/3 at 8.15 Å.", "This is the lowest state found from 13 collinear starts. The list's distances and energies, per Ce or Pu atom, are from rougher runs with fewer k-points, on the structure relaxed from parallel spins. With the two compared states relaxed and with the full k-points, this state lies 12.8 meV per Ce or Pu atom below parallel spins. The list leaves out further states, from −8.4 up."]}}